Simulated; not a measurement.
{"formula": "Sc2ZrN2", "space_group": "R-3m", "property": "plasma frequency and Fermi velocity", "method": {"name": "r²SCAN", "program": "The DFT code and BoltzTraP2 26.3.1", "known_error": "In our tests on 28 metals, its plasma frequencies missed the measured ones by 13% in the median and were mostly too high, most of all in the magnets Fe and FeSn, at 1.7 and 2.6 times the measured."}, "notes": ["BoltzTraP2 interpolated the bands from 319 irreducible k-points. The sums over the Fermi surface are at 300 K, without spin–orbit coupling. The plasma frequency is Drude's, unscreened. All electrons are taken to have one mean free path λ, which isn't calculated. Correlations that make electrons heavier are left out.", "These are the figures of the magnetic order that is given, and can change much with that order."], "caution": "The crystal's structure or ground state is in some doubt; see the notes after the results.", "structure": {"cell": {"a": 3.234, "c": 23.942}, "sites": [["Sc", "6c", 0, 0, 0.2282], ["Zr", "3a", 0, 0, 0], ["N", "6c", 0, 0, 0.3898]], "relaxed_in": "r²SCAN", "starting_structure": "a calculated one from the Alexandria database"}, "values": {"plasma_frequency_eV": 2.46, "rms_fermi_velocity_1e5_m_per_s": 3.89, "resistivity_times_mean_free_path_1e-16_ohm_m2": 32.8, "lowest_plasma_frequency_eV": 1.26, "highest_plasma_frequency_eV": 2.88, "resistivity_times_mean_free_path_along_best_axis_1e-16_ohm_m2": 24.3, "resistivity_times_mean_free_path_along_worst_axis_1e-16_ohm_m2": 110}, "ground_state": {"method": "r²SCAN", "program": "dft", "energy_above_hull_meV_per_atom": 65, "magnetic_order": "antiferromagnetic"}, "notes_on_the_results": {"notes": ["The plasma frequency is 2.88 eV in the ab plane and 1.26 along c, with a root mean square of 2.46. On their own k-mesh, these sums have 0.22 states per eV and atom at the Fermi level.", "The resistivity times λ is 24.3 × 10⁻¹⁶ Ω m² in the ab plane and 110 along c, with a harmonic mean of 32.8.", "The remaining notes are on the crystal's structure and ground state.", "Only some starts reach its moments, and DFT often gives such a metal moments that the real one lacks, so this one's may not be real."]}, "run_times": {"this_property": ["r²SCAN single point with band energies (5 atoms, 1,350 k-points, bands at 112 k-points, spin-polarised): 34 s on 4 vCPUs (AMD EPYC).", "r²SCAN single point with band energies, 2 runs (5 atoms, 1,350 k-points, spin-polarised): 17 s (bands at 319 k-points) and 23 s (bands at 320 k-points) on 16 vCPUs (AMD EPYC).", "BoltzTraP2, band interpolation and Boltzmann transport, 2 runs (5 atoms, 4 bands): 3 s (112 irreducible k-points) and 4 s (319 irreducible k-points) on 4 vCPUs (AMD EPYC).", "Together these used 13 vCPU-minutes."]}}